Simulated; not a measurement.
{"formula": "Rb6O2BrCl", "space_group": "Cmmm", "property": "electric field gradients and quadrupole couplings", "method": {"name": "r²SCAN+rVV10", "program": "dft", "known_error": "In our tests on 74 crystals, 83 quadrupole couplings of various elements lay typically 10% from the measured ones, and within 25% four times in five, though small ones can be far off."}, "notes": ["The gradients are for atoms at rest. Vzz is the tensor's principal value of largest size. A coupling is the size of eQVzz/h, for the isotope's tabulated quadrupole moment Q (Stone, IAEA, INDC(NDS)-0833, 2021). A site's number counts its element's sites in the structure's order."], "caution": "The crystal's structure or ground state is in some doubt; see the notes after the results.", "values": {"sites": {"Rb1": {"Vzz_1e21_V_per_m2": -18.0, "asymmetry": 0.05, "isotope": "87Rb", "quadrupole_coupling_size_MHz": 58.2, "highest_NQR_line_MHz": 29.1}, "Rb2": {"Vzz_1e21_V_per_m2": -17.1, "asymmetry": 0.18, "isotope": "87Rb", "quadrupole_coupling_size_MHz": 55.2, "highest_NQR_line_MHz": 27.8}, "Rb3": {"Vzz_1e21_V_per_m2": -18.4, "asymmetry": 0.16, "isotope": "87Rb", "quadrupole_coupling_size_MHz": 59.3, "highest_NQR_line_MHz": 29.8}, "O": {"Vzz_1e21_V_per_m2": -0.58, "asymmetry": 0.69, "isotope": "17O", "quadrupole_coupling_size_MHz": 0.36, "highest_NQR_line_MHz": 0.1}, "Br": {"Vzz_1e21_V_per_m2": 1.63, "asymmetry": 0.57, "isotope": "79Br", "quadrupole_coupling_size_MHz": 12.1, "highest_NQR_line_MHz": 6.38}, "Cl": {"Vzz_1e21_V_per_m2": 0.52, "asymmetry": 0.23, "Vzz_axis": "along b", "isotope": "35Cl", "quadrupole_coupling_size_MHz": 1.03, "highest_NQR_line_MHz": 0.522}}}, "structure": {"cell": {"a": 10.551, "b": 10.544, "c": 5.56}, "sites": [["Rb", "4e", 0.25, 0.25, 0], ["Rb", "4h", 0.3156, 0, 0.5], ["Rb", "4j", 0, 0.1912, 0.5], ["O", "4f", 0.25, 0.25, 0.5], ["Br", "2a", 0, 0, 0], ["Cl", "2b", 0.5, 0, 0]], "relaxed_in": "r²SCAN+rVV10", "starting_structure": "a calculated one, made by putting other elements into a structure from the Materials Project or the Crystallography Open Database and relaxing it with the learned potential PET-OMat"}, "ground_state": {"method": "r²SCAN+rVV10", "program": "dft", "energy_above_hull_meV_per_atom": 30, "magnetic_order": "none"}, "notes_on_the_results": {"notes": ["By Löwdin's projections, Cl's p orbital along the axis of Vzz holds 1.93 electrons, and the two across it 1.93 each on average. These counts move charge from anions to cations, so they compare only between sites with like neighbours, and to about 0.03 electron. In our tests an imbalance of under 0.2 electron followed the gradient poorly.", "The remaining notes are on the crystal's structure and ground state.", "At its size, the gap in r²SCAN+rVV10 is typically 20 to 40% too narrow, by our tests, and can be under half the real one."]}, "run_times": {"this_property": ["r²SCAN+rVV10 single point with electric field gradients (10 atoms, 128 k-points): 33 s on 4 vCPUs (Intel Xeon).", "r²SCAN+rVV10 single point (10 atoms, 128 k-points): 40 s on 4 vCPUs (Intel Xeon).", "Together these used 4.9 vCPU-minutes."]}}